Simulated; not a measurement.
{"formula": "RuRhGaGe", "space_group": "F-43m", "property": "band gap", "method": {"name": "HSE06, without phonons or spin–orbit coupling", "program": "dft", "known_error": "In our tests HSE06 closed several narrow gaps, of up to 0.3 eV, and an optical one of 0.75 eV. A zero can also be false where the real crystal has a lower symmetry."}, "values": {"band_gap_eV": 0.0}, "structure": {"cell": {"a": 6.02}, "sites": [["Ru", "4a", 0, 0, 0], ["Rh", "4b", 0.5, 0.5, 0.5], ["Ga", "4c", 0.25, 0.25, 0.25], ["Ge", "4d", 0.75, 0.75, 0.75]], "relaxed_in": "r²SCAN", "starting_structure": "a calculated one from the Alexandria database"}, "ground_state": {"method": "r²SCAN", "program": "dft", "energy_above_hull_meV_per_atom": 82, "band_gap_eV": 0.0, "magnetic_order": "none"}, "notes_on_the_results": {"notes": ["The valence and conduction bands overlap, by at least 0.36 eV."]}, "run_times": {"this_property": ["HSE06 single point with band energies (4 atoms, 7×7×7 k-mesh, bands at 9 k-points): 21 s on 16 vCPUs (Intel Xeon)."]}}